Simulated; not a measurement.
{"formula": "Ba2CrTaS6", "space_group": "Fm-3m", "property": "orbital make-up of the electronic states", "method": {"name": "r²SCAN, with Löwdin's projections of the states", "program": "our DFT code", "known_error": "In our tests on 61 crystals, our DFT code and VASP agreed within 0.05 eV on a centre and 1 point on a share nine times in ten, but another choice of orbitals often changes a share by 10 to 60% of itself, and typically moves a centre by 0.1 eV, or by 0.3 for an early metal's d and 0.7 for a metal's p."}, "notes": ["Our DFT code projects the states on free atoms' orbitals, made orthogonal by Löwdin's method, and our own script averages over energy, so counts and shares are approximate.", "A shell's centre is the mean energy of the middle 80% of its filled states, over all its element's atoms, and its marks are the means around their 10% and 90% points. Its count includes its share of the bonds, so a formally empty shell has one too.", "Energies are from the valence-band top, and states are counted down to −17 eV. A shell may have gaps between its marks, so its centre is a mean and needn't be a level. Weight in a distant band can pull a mark far out, and the centre too.", "The shares of the highest filled and the lowest empty state are means over any states that are degenerate with them. Those within 0.3 eV can differ, since a flatter band nearby can outweigh that state.", "The rest of the states lies in shells that aren't named, such as most elements' outer s, or in no orbital, as between the atoms. Most metals' empty p shells aren't projected on, so their neighbours' counts and shares take in part of that weight.", "The empty d shell of Ba is projected on for the shares, and not for the counts.", "The d shell of Ba is wide enough to take in part of the neighbours' states, so its weight in the filled states can be too high.", "These states are calculated without spin–orbit coupling, which would split Ba 5p and Ta 5d.", "The remaining notes are on the crystal's structure and ground state.", "With spin–orbit coupling a gap in r²SCAN is usually too narrow, so it needn't be nearer the real one than the gap without.", "r²SCAN can choose the wrong magnetic order, or give one to a crystal that really has none."], "caution": "The crystal's structure or ground state is in some doubt; see the notes after the results.", "structure": {"cell": {"a": 9.645}, "sites": [["Ba", "8c", 0.25, 0.25, 0.25], ["Cr", "4a", 0, 0, 0], ["Ta", "4b", 0.5, 0.5, 0.5], ["S", "24e", 0.2486, 0, 0]], "relaxed_in": "r²SCAN", "starting_structure": "a calculated one from the Open Quantum Materials Database"}, "values": {"filled_shells": {"Ba 5p": {"electrons_per_atom": 6.0, "centre_eV": -12.58, "lower_mark_eV": -13.4, "upper_mark_eV": -11.9}, "Cr 3d": {"electrons_per_atom": 4.7, "centre_eV": -2.85, "lower_mark_eV": -5.6, "upper_mark_eV": -0.9}, "Ta 5d": {"electrons_per_atom": 3.6, "centre_eV": null, "lower_mark_eV": null, "upper_mark_eV": -2.2}, "S 3p": {"electrons_per_atom": 4.9, "centre_eV": -2.68, "lower_mark_eV": -4.9, "upper_mark_eV": -0.7}}, "shares_within_0.3_eV_of_the_valence_band_top_percent": {"S 3p": 96, "Ba 5d": 3, "the rest": 1}, "shares_within_0.3_eV_of_the_conduction_band_bottom_percent": {"Cr 3d": 40, "Ta 5d": 28, "S 3p": 18, "Ba 5d": 3, "the rest": 11}, "shares_of_the_highest_filled_state_percent": {"S 3p": 99, "the rest": 1}, "shares_of_the_lowest_empty_state_percent": {"Cr 3d": 51, "Ta 5d": 20, "S 3p": 10, "Ba 5d": 8, "the rest": 10}}, "ground_state": {"method": "r²SCAN", "program": "our DFT code", "energy_above_hull_meV_per_atom": 85, "magnetic_order": "antiferromagnetic"}, "notes_on_the_results": {"notes": ["Part of Ta 5d lies far down, among the s bands, which pull its lower mark down to −11.0 eV, and can pull its centre too, which comes out at −4.45 eV, so neither is given as a value.", "The highest energy at which Ba 5p holds most of the states is −12.04 eV, with no empty range between that and the next filled states.", "The remaining notes are on the crystal's structure and ground state.", "Without a U, the gap in r²SCAN of a compound with moments on an open d shell can be several times too narrow."]}, "run_times": {"this_property": ["Our DFT code, r²SCAN single point with density of states, 2 runs (20 atoms, 5×5×5 k-mesh, 10×10×10 k-mesh for the density of states, spin-polarised): 78 to 94 s each on 16 vCPUs (Intel Xeon).", "Of these, the runs added for the analysis of the shells (methods run: r²SCAN) used 25 vCPU-minutes.", "Of these, the runs added for the analysis of the band edges (methods run: r²SCAN) used 21 vCPU-minutes.", "A calculation may also rest on runs that weren't added for it."]}}